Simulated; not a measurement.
{"formula": "Bi3TeSe6", "space_group": "P2_1/m", "property": "Bader charges", "method": {"name": "r²SCAN+rVV10, with Bader's analysis of the density", "program": "our DFT code", "known_error": "In our tests on over 100 crystals, our DFT code's and VASP's mean charges of an element differed by 0.01 e in the median, and by about 0.3 e at most, in perchlorates, where our DFT code's match a calculation with all the electrons."}, "notes": ["Sites are numbered by element in the order of the structure's list, and are given only where an element's atoms differ by 0.05 e or more.", "A Bader charge is not an oxidation state: in a salt it's usually smaller, and in an alloy it also counts how the atoms share the space.", "Our own script averages the atoms' charges, and gives any maximum of the density on a bond between two like atoms of a non-metal or metalloid to those atoms.", "Electrons between the atoms, as in an electride, count as an atom's unless the density has a maximum there.", "The values leave out spin–orbit coupling."], "values": {"mean_charges_e": {"Bi": 1.12, "Te": 0.64, "Se": -0.67}, "charges_of_unlike_sites_e": {"Bi1": 1.06, "Bi2": 1.14, "Bi3": 1.17, "Se1": -0.47, "Se2": -0.72, "Se3": -0.73, "Se4": -0.81, "Se5": -0.57, "Se6": -0.71}, "mean_basin_volumes_Å3": {"Bi": 25.0, "Te": 28.4, "Se": 33.3}}, "structure": {"cell": {"a": 12.117, "b": 4.347, "c": 12.189, "beta": 109.12}, "sites": [["Bi", "2e", 0.0499, 0.25, 0.3412], ["Bi", "2e", 0.4275, 0.25, 0.8579], ["Bi", "2e", 0.6512, 0.25, 0.5684], ["Te", "2e", 0.8407, 0.25, 0.0382], ["Se", "2e", 0.0368, 0.25, 0.8843], ["Se", "2e", 0.238, 0.25, 0.2657], ["Se", "2e", 0.4025, 0.25, 0.0775], ["Se", "2e", 0.4287, 0.25, 0.6046], ["Se", "2e", 0.7563, 0.25, 0.2052], ["Se", "2e", 0.8717, 0.25, 0.5081]], "relaxed_in": "r²SCAN+rVV10", "starting_structure": "a calculated one from the Alexandria database"}, "ground_state": {"method": "r²SCAN+rVV10", "program": "our DFT code", "energy_above_hull_meV_per_atom": 69, "magnetic_order": "none"}, "notes_on_the_results": {"notes": ["The remaining notes are on the crystal's structure and ground state.", "Spin–orbit coupling takes the ground state's density of states at the Fermi level from 0.05 to 0.17 per eV per atom."]}, "run_times": {"this_property": ["Our DFT code, r²SCAN+rVV10 single point with Bader charges (20 atoms, 144 k-points): 47 s on 16 vCPUs (AMD EPYC)."]}}